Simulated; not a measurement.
{"formula": "Mn3(PO4)2", "space_group": "P2_1/c", "property": "effective masses", "method": {"name": "r²SCAN+U without spin–orbit coupling or phonons, as the bare bands' conductivity masses, averaged over each edge's carriers at 300 K", "program": "The DFT code and BoltzTraP2 26.3.1"}, "notes": ["A carrier's mass is the harmonic mean over directions.", "The distance to the next band is the least at one k-point, among the states within 0.1 eV of the edge.", "The moments are held in their order, which a real crystal may have lost at 300 K. Another order, even of nearly the same energy, can halve or double a heavy mass.", "These masses can depend strongly on the U, and with the same U two codes differed by a quarter in one of our tests. Real carriers in such a crystal may hop as small polarons, which are left out.", "The remaining notes are on the crystal's structure and ground state.", "A crystal with this formula and space group has been made, but this one began from another, predicted structure, and needn't have the same arrangement of atoms.", "In our tests on oxides of divalent Mn or Ni, the gap in r²SCAN with a U was mostly too narrow, by up to 1.8 eV.", "r²SCAN+U can choose the wrong magnetic order, or give one to a crystal that really has none."], "caution": "Some of these results are doubtful; see the notes after them.", "structure": {"cell": {"a": 5.216, "b": 8.692, "c": 9.117, "beta": 121.88}, "sites": [["Mn", "2a", 0, 0, 0], ["Mn", "4e", 0.0359, 0.1429, 0.6204], ["P", "4e", 0.3299, 0.6938, 0.2987], ["O", "4e", 0.1797, 0.5819, 0.1437], ["O", "4e", 0.1905, 0.6435, 0.7399], ["O", "4e", 0.2595, 0.6448, 0.4359], ["O", "4e", 0.3288, 0.1938, 0.1272]], "relaxed_in": "r²SCAN+U (U = 1.7 eV on Mn)", "starting_structure": "a calculated one from the Materials Project"}, "values": {"electron_mass_mₑ": 0.54, "electron_masses_by_direction_mₑ": {"along b": 0.53, "at 9° from c": 0.54, "at 9° from the normal to the bc plane": 0.55}, "electron_density_of_states_mass_mₑ": 0.53, "effective_density_of_conduction_states_at_300_K_per_cm3": 9.7e+18, "distance_to_the_next_conduction_band_of_its_spin_eV": 0.91, "hole_mass_mₑ": 6.8, "hole_masses_by_direction_mₑ": {"along b": 3.5, "at 22° from [101]": 8.0, "at 12° from [10−1]": 32}, "hole_density_of_states_mass_mₑ": 6.3, "effective_density_of_valence_states_at_300_K_per_cm3": 3.9e+20, "distance_to_the_next_valence_band_of_its_spin_eV": 0.0}, "ground_state": {"method": "r²SCAN+U", "program": "dft", "energy_above_hull_meV_per_atom": 9, "magnetic_order": "antiferromagnetic"}, "notes_on_the_results": {"notes": ["The magnetic cell is twice as large as the crystal's primitive cell. That folds the bands, so the next band can be the same one, brought from another wavevector.", "The remaining notes are on the crystal's structure and ground state.", "The crystal lies 9 meV per atom above another structure of this formula, a measured one (COD 1535059) in space group P2_1/c too but with its atoms arranged differently."], "on_the_method": {"known_error": "We have no test on magnets or on bands as narrow as its holes', whose masses depend strongly on the functional and the U, and whose real carriers often hop as small polarons."}}, "run_times": {"this_property": ["r²SCAN+U single point with band energies, 8 runs (52 atoms, 64 k-points, spin-polarised): from 78 s (bands at 26 k-points) to 6.0 min (bands at 130 k-points) on 16 vCPUs (Intel Xeon), summing to 35 min.", "BoltzTraP2, band interpolation and Boltzmann transport (52 atoms, 16 bands, 433 irreducible k-points): 5 s on 4 vCPUs (Intel Xeon).", "Together these used 9.3 vCPU-hours."]}}